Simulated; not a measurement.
{"formula": "Mg3Cu4Al2", "space_group": "C2/m", "property": "plasma frequency and Fermi velocity", "method": {"name": "r²SCAN", "program": "The DFT code and BoltzTraP2 26.3.1", "known_error": "In our tests on 28 metals, its plasma frequencies missed the measured ones by 13% in the median and were mostly too high, most of all in the magnets Fe and FeSn, at 1.7 and 2.6 times the measured."}, "notes": ["BoltzTraP2 interpolated the bands from 4730 irreducible k-points. The sums over the Fermi surface are at 300 K, without spin–orbit coupling. The plasma frequency is Drude's, unscreened. All electrons are taken to have one mean free path λ, which isn't calculated. Correlations that make electrons heavier are left out."], "caution": "The crystal's structure or ground state is in some doubt; see the notes after the results.", "structure": {"cell": {"a": 8.721, "b": 5.057, "c": 12.195, "beta": 90.6}, "sites": [["Mg", "4i", 0.1633, 0, 0.2175], ["Mg", "4i", 0.1661, 0, 0.46], ["Mg", "4i", 0.4939, 0, 0.1298], ["Cu", "4e", 0.25, 0.25, 0], ["Cu", "4i", 0.3362, 0, 0.6635], ["Cu", "8j", 0.0853, 0.2497, 0.6648], ["Al", "2a", 0, 0, 0], ["Al", "2d", 0, 0.5, 0.5], ["Al", "4i", 0.1772, 0, 0.8276]], "relaxed_in": "r²SCAN", "starting_structure": "a calculated one from the Materials Project"}, "values": {"plasma_frequency_eV": 4.8, "rms_fermi_velocity_1e5_m_per_s": 7.29, "resistivity_times_mean_free_path_1e-16_ohm_m2": 16.8, "lowest_plasma_frequency_eV": 4.6, "highest_plasma_frequency_eV": 5.04, "resistivity_times_mean_free_path_along_best_axis_1e-16_ohm_m2": 16.0, "resistivity_times_mean_free_path_along_worst_axis_1e-16_ohm_m2": 17.8}, "ground_state": {"method": "r²SCAN", "program": "dft", "energy_above_hull_meV_per_atom": 0, "magnetic_order": "none"}, "notes_on_the_results": {"notes": ["The plasma frequency is 5.04 eV at 2° from the normal to the ab plane, 4.75 along b and 4.60 at 2° from a, with a root mean square of 4.80. On their own k-mesh, these sums have 0.25 states per eV and atom at the Fermi level.", "The resistivity times λ is 16.0 × 10⁻¹⁶ Ω m² along c, 16.8 along b and 17.8 along a, with a harmonic mean of 16.8.", "The remaining notes are on the crystal's structure and ground state.", "Learned potentials relaxed some other structures of this formula and put them higher, and DFT didn't calculate them, so one may still be lower."]}, "run_times": {"this_property": ["r²SCAN single point with band energies, 17 runs (18 atoms, 192 k-points): from 23 s (bands at 320 k-points) to 88 s (bands at 580 k-points) on 16 vCPUs, summing to 15 min.", "BoltzTraP2, band interpolation and Boltzmann transport, 4 runs (18 atoms): from 6 s (6 bands, 86 irreducible k-points) to 20 s (7 bands, 1,587 irreducible k-points) on 4 vCPUs (AMD EPYC), summing to 46 s.", "BoltzTraP2, band interpolation and Boltzmann transport (18 atoms, 7 bands, 4,730 irreducible k-points): 50 s on 32 vCPUs (AMD EPYC).", "Together these used 4.5 vCPU-hours."]}}